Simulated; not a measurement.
{"formula": "Rb3PbCe2S6", "space_group": "C2/m", "property": "a calculation that gave no result", "of": {"calculation": "a calculation of field gradients", "settings": {"element": "Rb", "spin_orbit": false}}, "method": {"name": "a calculation of field gradients, for the crystal as relaxed in r²SCAN+rVV10", "program": "dft"}, "notes": ["The remaining notes are on the crystal's structure and ground state.", "r²SCAN leaves the 4f electron of trivalent Ce at the Fermi level, which can make an insulator a metal. A partly filled 4f shell has several states in r²SCAN, and a calculation can end in one that is up to 0.1 eV per atom above the lowest.", "r²SCAN+rVV10 can give a metal moments that are too large, or that the real one lacks, and can choose the wrong order."], "caution": "The crystal's structure or ground state is in some doubt; see the notes after the results.", "structure": {"cell": {"a": 7.307, "b": 12.638, "c": 7.937, "beta": 107.8}, "sites": [["Rb", "2a", 0, 0, 0], ["Rb", "4g", 0, 0.3409, 0], ["Pb", "2d", 0, 0.5, 0.5], ["Ce", "4h", 0, 0.1673, 0.5], ["S", "4i", 0.2133, 0, 0.6971], ["S", "8j", 0.2433, 0.3236, 0.7002]], "relaxed_in": "r²SCAN+rVV10", "starting_structure": "a calculated one from the Alexandria database"}, "ground_state": {"method": "r²SCAN+rVV10", "program": "dft", "energy_above_hull_meV_per_atom": 0, "magnetic_order": "antiferromagnetic", "kind_of_order_is_decided_in_this_method": false}, "notes_on_the_results": {"notes": ["The electrons settled in another state when they were calculated again.", "The remaining notes are on the crystal's structure and ground state.", "The magnetic order is undecided, since the states that were compared may fill their orbitals differently.", "The ground state's Fermi level lies less than 0.1 eV above a gap of about 0.9 eV, with 2 electrons between them for every 24 atoms, and less than 0.1 eV below a gap of about 0.6 eV, with 2 holes between them for every 24 atoms."]}, "run_times": {"this_calculation": ["r²SCAN+rVV10 single point with electric field gradients (24 atoms, 294 k-points, spin-polarised): 43 min on 16 vCPUs (Intel Xeon)."]}}